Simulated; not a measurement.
{"formula": "Ca3Pt7B2", "space_group": "R-3m", "property": "optical response and colour of a metal", "method": {"name": "r²SCAN", "program": "dft", "known_error": "In our tests on 21 metals, its reflectance near 633 nm missed the measured one by 4 percentage points in the median, but by 19 to 28 in copper, TiN and AuAl₂, and in an earlier test by 38 in VN."}, "notes": ["The spectrum is that of independent particles, without local fields or spin–orbit coupling. The free electrons' damping isn't calculated, but taken as 0.1 eV. The transitions between bands are smeared by 0.1 eV, and their lifetimes, which would smooth peaks and dips, are left out.", "A reflectance is a flat surface's at normal incidence, and the colour is that of its mirror reflection in daylight. They and ε are means over polarisations. The film is free-standing and has that mean ε, and the sunlight is AM1.5G. The sphere is far smaller than the wavelength, and a value for a range is a mean over photon energy.", "The lowest plasmon is taken as the first energy at which ε₁ rises through zero with an ε₂ under 2, or under 5 if that zero is sharp."], "structure": {"cell": {"a": 5.49, "c": 22.737}, "sites": [["Ca", "3a", 0, 0, 0], ["Ca", "6c", 0, 0, 0.144], ["Pt", "3b", 0, 0, 0.5], ["Pt", "18h", 0.1656, 0.8344, 0.3992], ["B", "6c", 0, 0, 0.3316]], "relaxed_in": "r²SCAN", "starting_structure": "a calculated one, made by putting other elements into a structure from the Materials Project or the Crystallography Open Database and relaxing it with the learned potential PET-OMat"}, "values": {"unscreened_plasma_energy_of_free_electrons_eV": 3.17, "least_unscreened_plasma_energy_over_polarisations_eV": 2.7, "polarisation_of_plasmon_and_onset": "along c", "lowest_plasmon_eV": null, "interband_onset_eV": null, "reflectance_percent": {"450 nm": 51, "550 nm": 60, "633 nm": 63, "650 nm": 64}, "permittivity_at_633_nm": {"ε1": -8.6, "ε2": 18}, "interband_ε2": {"0.5 eV": 47, "0.75 eV": 44, "1 eV": 50, "1.25 eV": 43, "1.5 eV": 33, "2 eV": 18, "3 eV": 9.9, "5 eV": 5.7}, "plasmonic_quality_−ε1/ε2_at_633_nm": 0.46, "colour_CIELAB": {"L*": 81, "a*": 1, "b*": 8, "C*": 8}, "sunlight_absorbed_by_an_opaque_piece_percent": 39, "daylight_through_a_10_nm_film_percent": 28, "width_of_hyperbolic_range_eV": 0.0, "absorption_of_a_small_sphere_in_water_um2_per_um3": {"400 to 700 nm": 20, "700 to 1350 nm": 3.7}, "mean_interband_ε2_from_800_to_2500_nm": 44}, "ground_state": {"method": "r²SCAN", "program": "dft", "energy_above_hull_meV_per_atom": 0, "magnetic_order": "none"}, "notes_on_the_results": {"notes": ["The free electrons' plasma energy is 3.17 eV (2.7 across c and 3.9 along c). The plasmon is given for light polarised along c, where the crystal conducts best. That polarisation's ε₁ first rises through zero at 0.76 eV, but with an ε₂ of 61 that is too damped to count as a plasmon. That polarisation has no plasmon up to 24 eV.", "For light polarised along c, the ε₂ of the transitions between bands is already over 1 at 0.3 eV, the lowest energy that is looked at, so no onset is given.", "At 633 nm, by axis, ε is −4.3 + 19i across c and −17 + 17i along c. Depending on the polarisation, it reflects 58% across c and 74% along c, a contrast of 16 points.", "The absorption of a small sphere of it in water has no strong, clear peak between 0.5 and 5 eV, but rises to 66 μm² per μm³ by 5 eV. The sphere's plasmon needs ε₁ near −3.5 and a small ε₂.", "From 4.28 eV to 5.02 eV, ε₁ is negative for one polarisation and positive for another, and that is the widest of several such stretches. But to count as hyperbolic it has to be larger in size than ε₂ in both, and no such range is 0.05 eV wide. Within that stretch it comes nearest at 4.64 eV, where ε is 0.70 + 6.5i across c and −1.2 + 5.2i along c."]}, "run_times": {"this_property": ["r²SCAN single point with independent-particle optics (12 atoms, 320 k-points, 192 bands, k·p interpolation between the k-points): 2.0 min on 4 vCPUs (AMD EPYC)."]}}